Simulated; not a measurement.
{"formula": "LaAu10Bi", "space_group": "Pmmm", "property": "plasma frequency and Fermi velocity", "method": {"name": "r²SCAN", "program": "The DFT code and BoltzTraP2 26.3.1", "known_error": "In our tests on 28 metals, its plasma frequencies missed the measured ones by 13% in the median and were mostly too high, most of all in the magnets Fe and FeSn, at 1.7 and 2.6 times the measured."}, "notes": ["BoltzTraP2 interpolated the bands from 2436 irreducible k-points. The sums over the Fermi surface are at 300 K, without spin–orbit coupling. The plasma frequency is Drude's, unscreened. All electrons are taken to have one mean free path λ, which isn't calculated. Correlations that make electrons heavier are left out."], "structure": {"cell": {"a": 4.638, "b": 5.613, "c": 9.658}, "sites": [["La", "1a", 0, 0, 0], ["Au", "1d", 0.5, 0, 0.5], ["Au", "1f", 0.5, 0.5, 0], ["Au", "2q", 0, 0, 0.3374], ["Au", "2r", 0, 0.5, 0.1727], ["Au", "4v", 0.5, 0.244, 0.2429], ["Bi", "1g", 0, 0.5, 0.5]], "relaxed_in": "r²SCAN", "starting_structure": "a calculated one from the Alexandria database"}, "values": {"plasma_frequency_eV": 3.99, "rms_fermi_velocity_1e5_m_per_s": 5.85, "resistivity_times_mean_free_path_1e-16_ohm_m2": 19.6, "lowest_plasma_frequency_eV": 3.24, "highest_plasma_frequency_eV": 5.04, "resistivity_times_mean_free_path_along_best_axis_1e-16_ohm_m2": 13.6, "resistivity_times_mean_free_path_along_worst_axis_1e-16_ohm_m2": 26.0}, "ground_state": {"method": "r²SCAN", "program": "dft", "energy_above_hull_meV_per_atom": 51, "magnetic_order": "none"}, "notes_on_the_results": {"notes": ["The plasma frequency is 5.04 eV along a, 3.43 along b and 3.24 along c, with a root mean square of 3.99. On their own k-mesh, these sums have 0.37 states per eV and atom at the Fermi level.", "The resistivity times λ is 13.6 × 10⁻¹⁶ Ω m² along a, 24.3 along b and 26.0 along c, with a harmonic mean of 19.6."]}, "run_times": {"this_property": ["r²SCAN single point with band energies, 13 runs (12 atoms, 180 k-points): from 17 s (bands at 609 k-points) to 88 s (bands at 320 k-points) on 16 vCPUs, summing to 9.3 min.", "BoltzTraP2, band interpolation and Boltzmann transport, 5 runs (12 atoms): from 3 s (6 bands, 60 irreducible k-points) to 33 s (7 bands, 2,436 irreducible k-points) on 4 vCPUs (AMD EPYC), summing to 52 s.", "Together these used 2.5 vCPU-hours."]}}